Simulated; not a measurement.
{"formula": "CsV3[BP2O8(OH)2]2·2H2O", "space_group": "C2/m", "property": "band gap", "method": {"name": "HSE06, without phonons or spin–orbit coupling", "program": "dft", "known_error": "In our tests on seven magnetic oxides of Ti or V, HSE06's gap was 0.9 to 2.2 eV wider than the measured one."}, "notes": ["The least direct gap is taken within one spin.", "Excitations within a partly filled d shell can absorb light far below this gap.", "Coordinates of k are in the reciprocal axes of the conventional cell.", "The remaining notes are on the crystal's structure and ground state.", "r²SCAN+U can choose the wrong magnetic order, or give one to a crystal that really has none."], "caution": "The crystal's structure or ground state is in some doubt; see the notes after the results.", "values": {"band_gap_eV": 2.96, "gap_type": "indirect, but nearly direct", "valence_top_at": "zone-boundary point k = (0, 1, 0.5)", "conduction_bottom_at": "Γ", "least_direct_gap_eV": 2.97, "least_direct_gap_at": "zone-boundary point k = (0, 1, 0.5)", "sizes_of_the_largest_moments_within_atomic_spheres_μB": {"V": 1.57}}, "structure": {"cell": {"a": 9.56, "b": 18.523, "c": 5.04, "beta": 110.51}, "sites": [["Cs", "2a", 0, 0, 0], ["V", "2d", 0, 0.5, 0.5], ["V", "4e", 0.25, 0.25, 0], ["H", "8j", 0.0281, 0.248, 0.2559], ["H", "8j", 0.1389, 0.459, 0.0315], ["B", "4h", 0, 0.1652, 0.5], ["P", "8j", 0.2143, 0.3605, 0.4793], ["O", "4i", 0.3492, 0, 0.0817], ["O", "8j", 0.0509, 0.2117, 0.7528], ["O", "8j", 0.117, 0.4275, 0.3742], ["O", "8j", 0.1238, 0.1174, 0.5049], ["O", "8j", 0.16, 0.2992, 0.2645], ["O", "8j", 0.2162, 0.3398, 0.7729]], "relaxed_in": "r²SCAN+U (U = 1 eV on V)", "starting_structure": "a calculated one from the Materials Project"}, "ground_state": {"method": "r²SCAN+U", "program": "dft", "energy_above_hull_meV_per_atom": 0, "band_gap_eV": 1.33, "magnetic_order": "ferromagnetic", "kind_of_order_is_decided_in_this_method": false}, "notes_on_the_results": {"notes": ["Both edges belong to the majority spin.", "The remaining notes are on the crystal's structure and ground state.", "The magnetic order is undecided, since the lowest states are too close to rank with confidence.", "The gap depends on the order: in r²SCAN+U and on the same k-points, another state, with opposed spins and no net moment, has a gap that is 0.14 eV wider."]}, "run_times": {"this_property": ["HSE06 single point with band energies (40 atoms, 20 k-points, bands at 3 k-points, spin-polarised): 2.4 min on 16 vCPUs (AMD EPYC)."]}}